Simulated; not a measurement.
{"property": "adsorption energy", "adsorbate": "W(NtBu)2(NMe2)2", "adsorbate_name": "bis(tert-butylimido)bis(dimethylamido)tungsten", "adsorbate_formula": "C12H30N4W", "surface": "bare C54-TiSi₂(001)", "series": ["Adsorption of compounds of W on bare C54-TiSi₂(001), changing the ligands"], "definition": "The energy of the slab with one adsorbate, less those of the relaxed clean slab and the free adsorbate, so that a negative one means binding. It has no zero-point, thermal or spin–orbit term.", "method": "Plane-wave PAW DFT, with a dipole correction and Gaussian smearing of 0.2 eV, extrapolated to none. r²SCAN+rVV10 relaxed the slabs at a cutoff of 570 eV with a shifted 2×2 mesh, and their energies are single points with a Γ-centred 3×3 mesh. rev-vdW-DF2, vdW-DF2 and optB88-vdW each relaxed the lowest structure and its references again, with no search of its own (so a looser form may be lower in it) and with the slab scaled to its own lattice, at 510 eV (570 for vdW-DF2 and optB88-vdW). The free adsorbate is in a box, at Γ with 0.01 eV of smearing, relaxed from a conformer that the learned potential OrbMol chose. The DFT code's cutoffs are the middle of a smooth edge, and its single points have its search for lower electronic states. The slab's runs have no spin, and that with the adsorbate was tested for a magnetic state.", "slab": "The slab was cut from the bulk crystal, with 4 atomic layers. The lowest 2 are held at the bulk's places. Its cell has 32 Ti and 64 Si, and one adsorbate on one side, which is 0.64 per nm².", "search": "The learned potential PET-MAD with D3 and another learned potential proposed poses from 240 starts and 48 further moves. DFT took a few steps in 10 trials, and went on to relax 3. The search was for the whole molecule, and didn't look for its reactions, whose products may lie much lower. Starts were put in contact, so a barrier may lie between the gas and a structure here.", "known_errors": "This sort of face wasn't checked against measurements. On others r²SCAN+rVV10 mostly bound small adsorbates too strongly, with mean errors of 23% for atoms, radicals and CO on bare metals, 31% for other molecules there and 41% on bare conducting compounds. Against the RPA on its own structures, on Cu, Ru, Mo and TiN, r²SCAN+rVV10 bound molecules more strongly by 0.42 eV on average (44%, in 38 cases), and atoms and radicals by 0.45 eV (12%, in 17). rev-vdW-DF2 did so by 21% and 13%. In 70 random cases, two searches that were at least as thorough as this one differed by over 0.05 eV in five (by up to 1.2 eV, or about 50%), and in a sixth only one of them found a minimum with the molecule whole. So a lower structure is missed in a few per cent or more. In 25 cases, 1.3 to 2 times the area moved the energy by 0.02 eV on average (1%), and 0.19 at most. On ten metallic faces two more held layers moved CO's and O's energies by 0.06 eV on average (2%), and by 0.13 at most.", "notes": ["This four-layer slab takes a slight (2×1) distortion, which is calculated and not a measured one.", "The energies here count from a higher, metastable form."], "doubts": ["Some of these results are doubtful; see the notes after them."], "adsorption_energy_eV": {"r²SCAN+rVV10": -3.51, "rev-vdW-DF2": -3.29, "vdW-DF2": null, "optB88-vdW": null}, "why_null": {"vdW-DF2": "The slab doesn't keep its form in that functional, where atoms of the clean one moved by up to 1.0 Å.", "optB88-vdW": "The slab doesn't keep its form in that functional, where atoms of the clean one moved by up to 1.2 Å."}, "agreement": "The 2 functionals agree on the sign. They span 0.22 eV, or 6% of r²SCAN+rVV10's value.", "in_r²SCAN+rVV10": {"geometry": {"about": "A bond here is a distance within 0.4 Å of the sum of two covalent radii, or 0.3 Å with H.", "binding": "2 of its N are each bonded to 1 Ti of the surface; its W is bonded to 2 Si of the surface; 1 of its H is bonded to 1 Ti of the surface. Within the slab 2 Si–Si and 2 Si–Ti bonds opened and 1 Si–Ti and 1 Si–Si bonds formed.", "bonds_to_the_surface": {"adsorbate N (which had bonds to 1 C and 1 W) to surface Ti": {"ang": [1.9], "bond_index_ICOBI": [1.06]}, "adsorbate N (which had bonds to 2 C and 1 W) to surface Ti": {"ang": [2.08], "bond_index_ICOBI": [0.59]}, "adsorbate W (which had bonds to 4 N) to surface Si": {"ang": [2.55, 2.67], "bond_index_ICOBI": [0.57, 0.35]}, "adsorbate H (which had bonds to 1 C) to surface Ti": {"ang": [2.16], "bond_index_ICOBI": [0.04]}}, "height_of_its_lowest_N_over_the_outermost_Si_and_Ti_ang": 2.18, "its_most_changed_bonds_free_and_adsorbed_ang": {"W–N": [[1.965, 2.412], [1.766, 2.041], [1.965, 2.072], [1.766, 1.781]], "C–N": [[1.437, 1.486], [1.45, 1.432], [1.45, 1.466], [1.45, 1.466]], "C–H": [[1.099, 1.129], [1.091, 1.108], [1.088, 1.099], [1.091, 1.087]]}, "largest_move_in_the_slab_but_for_H_ang": {"Si": 1.19}, "shortest_distance_to_its_periodic_images_ang": 3.71}, "parts_of_the_energy_eV": {"straining_the_slab": 0.85, "straining_the_adsorbate": 5.64, "between_its_periodic_images_without_the_slab": -0.02, "joining_the_two_in_those_shapes": -9.98}, "rVV10's_term_within_the_whole_eV": -1.33, "bader_charges_e": {"net_on_the_adsorbate's_atoms": -0.97, "at_its_closest_bonds_before_and_after": {"adsorbate N (which had bonds to 1 C and 1 W)": [-1.24, -1.25], "adsorbate N (which had bonds to 2 C and 1 W)": [-1.22, -1.21], "adsorbate W (which had bonds to 4 N)": [2.5, 1.85], "surface Si": [-0.58, -0.6]}}, "dipole_of_the_free_adsorbate_debye": 0.48, "work_function_clean_and_covered_eV": [3.84, 3.53], "d_band_centre_of_the_clean_site_from_the_fermi_level_eV": {"Ti": 0.97}, "other_relaxed_structures": [{"binding": "2 of its N are each bonded to 1 Ti of the surface; its W is bonded to 2 Si of the surface.", "closest_bonds": ["adsorbate N (which had bonds to 2 C and 1 W) to surface Ti, 2.13 Å", "adsorbate N (which had bonds to 2 C and 1 W) to surface Ti, 2.14 Å"], "energy_from_the_same_zero_eV": -2.97}, {"binding": "It is split into C10H24N3W (bonded to the surface's Si and Ti) and C2H6N (bonded to the surface's Ti). Within the adsorbate 1 W–N bond opened. Within the slab 1 Si–Si and 2 Si–Ti bonds opened and 1 Si–Ti and 1 Si–Si bonds formed.", "energy_from_the_same_zero_eV": -3.49}], "structure": {"about": "In Å, from the slab's nearest atom, with z along the outward normal.", "cell_ang": [[12.547, 0.0, 0.0], [-1.763, 12.492, 0.0], [0.0, 0.0, 30.0]], "adsorbate": ["W 0.29 2.16 1.88", "C -3.04 1.26 3.88", "C -2.46 2.62 3.47", "C -2.37 3.52 4.72", "C -3.45 3.24 2.48", "N -1.16 2.47 2.88", "H -2.43 0.77 4.64", "H -3.10 0.62 3.00", "H -4.05 1.40 4.28", "H -2.12 4.55 4.45", "H -3.32 3.52 5.25", "H -1.60 3.14 5.39", "H -3.71 2.45 1.75", "H -3.04 4.14 2.00", "H -4.39 3.51 2.97", "C -1.09 -1.66 2.94", "C 0.21 -0.84 3.01", "C 0.29 -0.15 4.38", "C 1.39 -1.82 2.95", "N 0.23 0.12 1.88", "H -1.96 -1.02 3.04", "H -1.16 -2.19 1.99", "H -1.11 -2.40 3.75", "H 1.31 0.17 4.58", "H -0.36 0.71 4.44", "H 0.01 -0.87 5.16", "H 1.32 -2.47 2.07", "H 1.39 -2.45 3.84", "H 2.34 -1.28 2.91", "C -0.14 5.30 2.69", "N 0.85 4.51 1.95", "C 2.15 4.95 2.45", "H 0.04 6.38 2.55", "H -1.15 5.08 2.35", "H -0.08 5.07 3.76", "H 2.39 5.97 2.10", "H 2.95 4.27 2.13", "H 2.16 4.99 3.54", "C 2.32 2.54 4.19", "N 2.11 2.01 2.86", "C 3.24 1.25 2.43", "H 1.45 3.10 4.53", "H 3.20 3.20 4.25", "H 2.50 1.72 4.92", "H 2.95 0.50 1.68", "H 3.72 0.70 3.25", "H 4.06 1.90 2.00"], "nearest_atoms_of_the_slab": ["Ti 0.00 0.00 0.00", "Ti 0.74 4.47 -0.12", "Ti -3.72 2.99 -0.34", "Ti 4.37 1.32 -0.30", "Si -1.07 2.44 -0.26", "Si 2.51 -0.91 -0.45", "Si 0.47 -2.68 -0.38", "Si 1.70 2.08 -0.37", "Si 3.62 3.78 -0.41", "Si 2.59 6.88 -0.41", "Si -1.91 5.13 -0.42", "Si -2.92 0.52 -0.38", "Si -0.01 7.01 -0.37", "Si -4.47 5.41 -0.33", "Si -5.47 0.99 -0.34", "Si -2.82 -3.09 -0.65", "Ti 3.31 -3.30 -0.39", "Si 5.04 -1.33 -0.29", "Si 6.14 3.45 -0.28", "Ti -1.02 -4.91 -0.31", "Ti 5.17 6.05 -0.34", "Si -4.30 -2.92 -2.50", "Si -3.58 -5.08 0.43", "Ti -4.83 -1.58 -0.33"]}}, "as_the_other_functionals_relaxed_it": {"rev-vdW-DF2": {"lattice_longer_by_percent": 0.6, "binding": "2 of its N are each bonded to 1 Ti of the surface; its W is bonded to 2 Si of the surface; 1 of its H is bonded to 1 Ti of the surface. Within the slab 2 Si–Si and 2 Si–Ti bonds opened and 1 Si–Si bond formed.", "bond_from_its_N_to_Ti_ang": 1.91}}, "orbital_levels_from_the_vacuum_eV": {"about": "An empty level within 1.2 eV of the vacuum is left out.", "r²SCAN+rVV10": {"free_adsorbate": {"highest_filled": -4.67}}}, "notes_on_the_results": {"doubts": ["It counts as whole, but has 1 W–N bond stretched by over 18%, and so has gone part of the way to a reaction."]}, "runs_below": "They are those on the slab with its adsorbate, and any that ran out of memory. The references' had like inputs, and are left out with their warnings. The first steps were stopped after six on purpose, which the DFT code can call a failure.", "run_times": ["relaxations with a learned potential, and not DFT (143 atoms): 24 s on one shared H100.", "search for poses with the learned potential PET-MAD-S 1.6.0 and D3 (143 atoms): 2,649 s on 16 vCPUs (AMD EPYC).", "r²SCAN+rVV10 first steps from several poses in the DFT code, 3 runs (143 atoms): 1,612 to 3,653 s each on 8 vCPUs (Intel Xeon).", "r²SCAN+rVV10 relaxation, 3 runs (143 atoms): 432 to 2,107 s each on 8 vCPUs (AMD EPYC, Intel Xeon).", "r²SCAN+rVV10 single point (143 atoms): 1,729 s on 32 vCPUs (Intel Xeon).", "r²SCAN+rVV10 single point, 2 runs (143 atoms): 245 to 899 s each on 16 vCPUs (AMD EPYC, Intel Xeon).", "rev-vdW-DF2 relaxation (143 atoms): 290 s on 8 vCPUs (AMD EPYC).", "rev-vdW-DF2 single point (143 atoms): 213 s on 16 vCPUs (Intel Xeon).", "vdW-DF2 relaxation (143 atoms): 2,297 s on 8 vCPUs (Intel Xeon).", "vdW-DF2 single point (143 atoms): 119 s on 16 vCPUs (AMD EPYC).", "optB88-vdW relaxation (143 atoms): 973 s on 8 vCPUs (AMD EPYC).", "optB88-vdW single point (143 atoms): 250 s on 16 vCPUs (Intel Xeon)."]}